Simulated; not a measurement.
{"material": "P-6m2 WC(10-10) on Fm-3m Ir₂P(100)", "family": "joints between two conductors", "design": {"substrate": "Ir2P", "film": "WC", "fit": 1}, "method": "One abrupt interface between two stoichiometric slabs in vacuum, at 0 K, with the film strained to the substrate. Indices are on the axes of each space group's standard setting. Each crystal was relaxed beforehand in r²SCAN+rVV10 in VASP. The learned potential PET-MAD ranked its faces and endings, and with D3 chose the arrangement, and but for magnetic metals and some other magnets set the film's thinning and inner displacements and each slab's far face, which DFT holds as they are. r²SCAN+rVV10 in our DFT code (PAW, 480 eV, dipole correction) relaxed up to 6 Å on each side of the interface, and the same atoms of each slab alone, for up to three pairs of endings. The values are those of the pair with the highest work of separation less the cost of its two cuts, which is the potential's less what the bare slabs gain in DFT.", "check_against_measurements": {"summary": "The works were compared with published values for 30 pairs. The 6 pairs of solid elements, whose values rest on estimated surface energies, were 0.27 J/m² off (root mean square), but the 24 of a metal on a carbide, nitride or boride, mostly measured as liquid drops and then raised by 28% (the median by which the solid metals' calculated surface energies exceed their liquids' measured surface tensions), were 1.3 J/m² too high on average, and their differences hardly beat predicting none (1.15 against 1.26 J/m²). The work functions of 41 faces, nearly all of elements, were 0.31 eV off, and 0.11 eV too low on average. Works between other compounds, and the distance, are unchecked. About a fifth of the library was added after this comparison: most of its magnets, ordered alloys and semimetals, every crystal of over 24 atoms, and those with Pr, Nd or a noble gas.", "properties": {"work of separation": {"bar": "missed, with an error in a change of 1.18 J/m², against a bar of 0.45 and 1.44 for predicting no change", "least_change_taken_as_resolved": "1.45 J/m²"}, "contact potential": {"bar": "missed, with an error in a change of 0.41 eV, against a bar of 0.30 and 0.82 for predicting no change", "least_change_taken_as_resolved": "0.45 eV"}}}, "warnings": ["Nothing tests how far the two crystals would react in time, or whether this interface could be grown. Other faces, endings or oxygen contents can give very different values."], "substrate": {"formula": "Ir2P", "space_group": "Fm-3m", "lattice_lengths_A": [5.531, 5.531, 5.531], "face": "(100)", "cells_in_the_ending": 1, "outer_planes_before_relaxing": "Ir₂, P at 1.4 Å, Ir₂ at 2.8 Å", "on_the_relaxed_bare_face": "each element's outermost atom lies at a depth of 0.0 Å for Ir and 1.3 Å for P", "bare_work_function_eV": 5.14}, "film": {"formula": "WC", "space_group": "P-6m2", "lattice_lengths_A": [2.905, 2.905, 2.833], "face": "(10-10)", "cells_in_the_ending": 1, "outer_planes_before_relaxing": "C, W at 0.8 Å, C at 2.5 Å", "on_the_relaxed_bare_face": "each element's outermost atom lies at a depth of 0.0 Å for C and 0.7 Å for W", "note": "The lattice lengths are the unstrained crystal's, and the bare levels the strained film's.", "bare_work_function_eV": 5.66}, "fit": "2 cells of WC(10-10) on 1 of Ir₂P(100), with [1-21-3] along [011], in 15.3 Å² and 35 atoms; the film is strained by −2.4% and −4.8% in the plane and +2.1% along its normal", "values": {"work_of_separation_J_per_m2": 6.56, "shortest_distance_across_A": 2.11, "contact_potential_eV": 0.52}, "standard_errors": {}, "definitions": {"work_of_separation_J_per_m2": "The energy to part the interface into two relaxed slabs, with the film still strained.", "shortest_distance_across_A": "The shortest distance between an atom of the substrate and one of the film.", "contact_potential_eV": "The film's work function less the substrate's, on the bare faces that join."}, "search": ["the learned potential PET-MAD, with D3's dispersion, relaxed 32 placings of 2 pairs of endings, and has a work of separation of 6.12 J/m² for this one", "Ir₂P ends, before relaxing and in one cell of its face, in Ir₂, P at 1.4 Å, Ir₂ at 2.8 Å", "WC ends, before relaxing and in one cell of its face, in C, W at 0.8 Å, C at 2.5 Å"], "other_endings": [], "bonding": "shortest distance across 2.11 Å (C–Ir, the film's atom first); contacts within 1.17 times their covalent radii and 0.7 Å of both atoms' shortest: C–Ir 26.2 per nm² at 2.11 Å", "structure": {"cell_A": [[3.911, 0.0, 0.0], [0.0, 3.911, 0.0], [0.0, 0.0, 38.4]], "symbols": "P Ir Ir P Ir Ir P Ir Ir P Ir Ir P Ir Ir W C W C W C W C W C W C W C W C W C W C", "substrate_atoms": 15, "positions_from_the_learned_potential_A": [[1.96, 1.95, 6.72], [0.0, 1.95, 7.97], [1.96, 3.91, 7.96], [0.0, 3.91, 9.35], [1.96, 3.91, 10.73], [0.0, 1.96, 10.73], [1.96, 1.96, 12.1], [-0.0, 1.96, 13.48], [1.96, 3.91, 13.48], [3.91, 0.0, 14.85], [1.95, 0.0, 16.24], [3.91, 1.96, 16.24], [1.95, 1.96, 17.57], [3.91, 1.96, 18.99], [1.95, 0.0, 18.99], [0.97, 0.99, 31.68], [0.96, 2.94, 30.87], [1.94, 0.01, 29.18], [3.9, 0.0, 28.3], [0.97, 0.98, 26.6], [0.97, 2.94, 25.73], [1.95, 0.01, 24.03], [3.9, 0.0, 23.15], [0.97, 0.98, 21.45], [0.97, 2.94, 20.62], [2.92, 2.94, 31.68], [2.92, 0.98, 30.87], [3.9, 1.96, 29.18], [1.94, 1.96, 28.3], [2.92, 2.94, 26.6], [2.92, 0.98, 25.73], [3.9, 1.96, 24.03], [1.95, 1.96, 23.15], [2.92, 2.94, 21.45], [2.93, 0.98, 20.62]], "relaxed_positions_A": [[1.96, 1.95, 6.72], [0.0, 1.95, 7.97], [1.96, 3.91, 7.96], [0.0, 3.91, 9.35], [1.96, 3.91, 10.73], [0.0, 1.96, 10.73], [1.96, 1.96, 12.1], [0.0, 1.96, 13.48], [1.96, 3.91, 13.48], [3.91, 0.0, 14.85], [1.95, 0.0, 16.24], [3.91, 1.96, 16.24], [1.95, 1.96, 17.56], [3.91, 1.96, 19.0], [1.95, 0.0, 19.0], [0.97, 0.98, 31.69], [0.97, 2.94, 30.88], [1.95, 0.01, 29.18], [3.9, 0.0, 28.3], [0.97, 0.98, 26.61], [0.97, 2.93, 25.73], [1.95, 0.0, 24.04], [3.91, 0.0, 23.15], [0.97, 0.98, 21.47], [0.97, 2.94, 20.59], [2.93, 2.94, 31.69], [2.92, 0.98, 30.88], [3.9, 1.96, 29.18], [1.95, 1.96, 28.3], [2.93, 2.94, 26.61], [2.93, 0.98, 25.73], [3.91, 1.96, 24.04], [1.95, 1.96, 23.15], [2.93, 2.94, 21.47], [2.93, 0.98, 20.59]], "largest_force_eV_per_A": 0.016}, "run_times": ["structure search with the learned potential PET-MAD and D3 (35 atoms): 54 s on 16 vCPUs (AMD EPYC).", "r²SCAN+rVV10 relaxation of a slab in our DFT code, 3 runs (15 to 35 atoms): 22 to 77 s each on 16 vCPUs (AMD EPYC, Intel Xeon).", "r²SCAN+rVV10 single point of a slab in our DFT code, 3 runs (15 to 35 atoms): 12 to 43 s each on 16 vCPUs (Intel Xeon)."]}